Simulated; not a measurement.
{"material": "HfSSe on Bi₂Te₂S", "family": "stacked monolayers of unlike semiconductors", "design": {"first": "Bi2Te2S", "second": "HfSSe"}, "what": "The band offsets of one monolayer on another. The barrier for an electron is the second sheet's conduction edge less the first's, and for a hole the first's valence edge less the second's. Where a sheet's two faces are of different elements, the one named last faces the other sheet. A polar sheet's free structure may be given either way up. No sheet's stability was tested. Structures are Cartesian, in Å.", "method": "The programs are VASP 6.6.1 (our patched build r9) and our DFT code, both without spin polarisation. Each free sheet is relaxed in r²SCAN+rVV10 in VASP, within its structure type, after a rough relaxation in PBEsol. Its band edges against the vacuum are from HSE06 in VASP, plus a shift by spin–orbit coupling. Its r²SCAN edges, which are given for comparison, are also VASP's, without the coupling. For Bi₂Te₂S, the spin–orbit shift is the difference between HSE06's bands with and without the coupling, in our DFT code. That sheet's bands are then interpolated onto a finer k-mesh, with the help of r²SCAN's bands with the coupling, also from our DFT code. For HfSSe, the spin–orbit shift is from r²SCAN in VASP. The rise in the vacuum level across HfSSe is from HSE06 in VASP, without the coupling. A slightly strained common cell gives the spacing, the binding and the dipole that joining makes, which is added to the offsets. The stack is relaxed in r²SCAN+rVV10 in VASP, with no dipole correction. Its binding and dipole are from single points in r²SCAN+rVV10 in our DFT code, with a dipole correction and without spin–orbit coupling. The common cell stands for a twisted or incommensurate stack, on which the spacing and binding depend. The sheets' mixing of states and screening of each other are left out, as are excitons, and an alloy is one ordered cell. The check against measurements used only VASP, with spin–orbit shifts from r²SCAN, so the steps in our DFT code are untested against measurement.", "check_against_measurements": {"summary": "No barrier for electrons was scored against a measurement in this family. Five between dichalcogenides of Mo, W or Pt were missed by 0.07 eV on average (Baranowski 2017, Li 2021, Catanzaro 2023, Zhao 2024, Zhang 2025). The one that was found for another sheet, from MoS₂ into BN, is converted from two measurements for holes that disagree (Xing 2020, Huberich 2026), and the calculation is 1.3 eV under their mean. The barrier for holes failed its check, mostly through doubtful measurements that it missed by up to 2.8 eV, as from WSe₂ into SnS₂ (Zribi 2019). It was 0.4 to 0.5 eV too small into BN from three dichalcogenides (Ulstrup 2019, Sushko 2020, Magorrian 2022), and 0.4 too large from MoSe₂ into PbI₂ (Xiao 2020). From WS₂ into GaS it is 0.97 eV, against 0.58 for stoichiometric GaS and 0.92 for a sulphur-poor film (Lu 2021). The least change below is a guess from those misses. No binding energy was checked.", "properties": {"barrier for electrons": {"bar": "unchecked", "least_change_taken_as_resolved": "0.6 eV"}}, "failed": {"barrier for holes": "an error in a change of 1.12 eV, against a bar of 0.35 and 1.07 for predicting no change, mostly through three doubtful measurements among nine"}}, "caution": "Some of these results are doubtful; see the notes after them.", "first": {"name": "Bi2Te2S", "formula": "Bi2Te2S", "structure_type": "five planes, like Bi₂Te₃", "edges_against_the_facing_vacuum_eV": {"r2SCAN": {"valence": -5.664, "conduction": -4.424}, "HSE06": {"valence": -5.842, "conduction": -4.404}, "HSE06_with_spin_orbit_shift": {"valence": -5.607, "conduction": -5.032}}, "edges_in_this_cell's_zone": ["0.12 Å⁻¹ from Γ", "Γ"], "gap_eV": 0.576, "least_direct_gap_eV": 0.724, "vacuum_rise_from_far_to_facing_side_eV": 0.0, "before_relaxing": {"symbols": ["Te", "Bi", "S", "Bi", "Te"], "cell": [[4.5, 0.0, 0.0], [-2.25, 3.897114, 0.0], [0.0, 0.0, 18.231097]], "positions": [[0.0, 0.0, 7.0], [0.0, 2.598076, 8.5], [2.25, 1.299038, 9.115549], [0.0, 0.0, 9.731097], [0.0, 2.598076, 11.231097]]}, "relaxed": {"symbols": ["Te", "Bi", "S", "Bi", "Te"], "cell": [[4.242655, 0.0, 0.0], [-2.121328, 3.674247, 0.0], [0.0, 0.0, 21.050007]], "positions": [[0.0, 0.0, 7.0], [0.0, 2.449498, 8.779352], [2.121328, 1.224749, 10.525004], [-0.0, 0.0, 12.270655], [0.0, 2.449498, 14.050007]]}}, "second": {"name": "HfSSe", "formula": "HfSeS", "structure_type": "octahedra, like CdI₂", "edges_against_the_facing_vacuum_eV": {"r2SCAN": {"valence": -6.143, "conduction": -4.984}, "HSE06": {"valence": -6.394, "conduction": -4.838}, "HSE06_with_spin_orbit_shift": {"valence": -6.246, "conduction": -4.835}}, "edges_in_this_cell's_zone": ["Γ", "M"], "gap_eV": 1.411, "least_direct_gap_eV": 2.289, "vacuum_rise_from_far_to_facing_side_eV": 0.069, "before_relaxing": {"symbols": ["S", "Hf", "Se"], "cell": [[3.6465, 0.0, 0.0], [-1.82325, 3.157962, 0.0], [0.0, 0.0, 17.129279]], "positions": [[-0.0, 2.105308, 7.0], [0.0, 0.0, 8.438812], [1.82325, 1.052654, 10.129279]]}, "relaxed": {"symbols": ["S", "Hf", "Se"], "cell": [[3.689182, 0.0, 0.0], [-1.844591, 3.194925, 0.0], [0.0, 0.0, 16.992775]], "positions": [[-0.0, 2.12995, 7.0], [-0.0, 0.0, 8.385896], [1.844591, 1.064975, 9.992775]]}}, "alignment": "type I, with both carriers lowest in Bi₂Te₂S", "barriers_from_first_into_second_eV": {"electron": 0.278, "hole": 0.557}, "stack": {"principal_strains": [[0.002, 0.002], [-0.002, -0.002]], "spacing_A": 3.54, "rigid_binding_meV_per_A2": 13.73, "rise_of_second_sheet_by_the_dipole_eV": 0.082, "before_relaxing": {"symbols": ["Te", "Bi", "S", "Bi", "Te", "Te", "Bi", "S", "Bi", "Te", "Te", "Bi", "S", "Bi", "Te", "S", "Hf", "Se", "S", "Hf", "Se", "S", "Hf", "Se", "S", "Hf", "Se"], "cell": [[7.363444, 0.0, 0.0], [-3.681721, 6.37693, 0.0], [0.0, 0.0, 27.471782]], "positions": [[0.0, 4.251286, 7.0], [2.454482, 4.251286, 8.779352], [1.227241, 2.125643, 10.525004], [0.0, 4.251286, 12.270655], [2.454482, 4.251286, 14.050007], [0.0, 0.0, 7.0], [2.454481, -0.0, 8.779352], [-2.454481, 4.251286, 10.525004], [0.0, 0.0, 12.270655], [2.454481, -0.0, 14.050007], [3.681722, 2.125643, 7.0], [-1.22724, 2.125643, 8.779352], [4.908963, -1e-06, 10.525004], [3.681722, 2.125643, 12.270655], [-1.22724, 2.125643, 14.050007], [0.31, 2.295643, 20.471782], [-1.530861, 3.358465, 19.085886], [5.832583, 1.232822, 17.479007], [3.991722, 2.295643, 20.471782], [2.150861, 3.358465, 19.085886], [2.150861, 1.232822, 17.479007], [-1.53086, 5.484108, 20.471782], [0.31, 0.17, 19.085886], [3.991722, 4.421286, 17.479007], [2.150862, 5.484108, 20.471782], [3.991722, 0.17, 19.085886], [0.31, 4.421286, 17.479007]]}, "relaxed": {"symbols": ["Te", "Bi", "S", "Bi", "Te", "Te", "Bi", "S", "Bi", "Te", "Te", "Bi", "S", "Bi", "Te", "S", "Hf", "Se", "S", "Hf", "Se", "S", "Hf", "Se", "S", "Hf", "Se"], "cell": [[7.363444, 0.0, 0.0], [-3.681721, 6.37693, 0.0], [0.0, 0.0, 27.585425]], "positions": [[0.000324, 4.251244, 7.0], [2.455214, 4.25147, 8.776459], [1.22859, 2.124618, 10.522048], [0.000157, 4.251311, 12.268386], [2.451589, 4.251253, 14.049125], [0.000309, 1e-06, 7.000483], [2.454481, 0.000302, 8.776421], [4.907793, 4.251036, 10.522267], [0.000827, -0.000717, 12.267406], [2.455858, -0.0049, 14.047665], [3.682059, 2.125589, 7.000272], [-1.226807, 2.125062, 8.776501], [1.228013, 6.378144, 10.522086], [3.68202, 2.126351, 12.26729], [-1.224715, 2.130642, 14.044255], [0.308416, 2.296638, 20.584795], [-1.530452, 3.358052, 19.19586], [5.831201, 1.228834, 17.593603], [3.989972, 2.296444, 20.584662], [2.15115, 3.359169, 19.19652], [2.150117, 1.236096, 17.588664], [-1.531973, 5.484371, 20.585425], [0.310509, 0.17001, 19.19434], [3.99457, 4.421297, 17.58511], [2.149078, 5.483259, 20.585059], [3.991569, 0.169719, 19.195441], [0.309081, 4.420929, 17.580727]]}}, "notes_on_the_results": {"warnings": ["One barrier is too near zero for this method to settle the type of alignment."]}, "run_times": ["HSE06 bands of a free sheet in our DFT code, on 12×12 k-points (5 atoms): 15 s on 16 vCPUs (AMD EPYC).", "HSE06 bands of a free sheet with spin–orbit coupling in our DFT code, on 12×12 k-points (5 atoms): 1,096 s on 16 vCPUs (Intel Xeon).", "r²SCAN bands of a free sheet with spin–orbit coupling in our DFT code, on 24×24 k-points (5 atoms): 25 s on 16 vCPUs (Intel Xeon).", "single point in r²SCAN+rVV10, in our DFT code, 3 runs (12 to 27 atoms): 11 to 27 s each on 8 vCPUs (AMD EPYC, Intel Xeon)."]}